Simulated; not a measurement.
{"property": "core-level binding energies and their shifts (XPS)", "surface": "bare GaN(10-10)", "species": "WF6 (tungsten hexafluoride), adsorbed whole. Its W is bonded to 1 N of the surface; 2 of its F are each bonded to 1 Ga of the surface.", "structure_from": "r²SCAN+rVV10 in our DFT code relaxed it, after a search with a learned potential. It's the lowest structure found in which the adsorbate stays whole, and its reactions, which may lead lower, weren't searched for. In that functional it lies at -2.60 eV from the clean slab and the free adsorbate.", "series": ["Core levels after adsorption of compounds of W on bare GaN(10-10), changing the ligands", "Core levels after adsorption of the compounds MF6 on bare GaN(10-10), changing the central atom M", "Core levels after adsorption of WF6 on the bare nonpolar faces of hexagonal semiconductors, changing the compound", "Core levels after adsorption of WF6 on GaN(10-10), changing how the surface is ended"], "slab": "The slab was cut from the bulk crystal, with 4 bilayers and a bare, relaxed back. The lowest 2 are held. Here its cell has 48 Ga, 48 N, W and 6 F in all, on 0.99 nm², which makes 1.01 of the added species per nm².", "definition": "A binding energy is the energy that takes one electron out of that atom's core shell, with the other electrons relaxed and the nuclei held, as in the main line of an X-ray photoelectron spectrum (XPS). It counts from the clean face's vacuum level, with the substrate's own lines held where they are on the clean face, as spectra are aligned in practice. A measured spectrum counts from the sample's Fermi level, and so lies several eV lower, so it's the distances between the lines here, the substrate's included, that compare with one. A shift is this line less the other, so that a positive one is a higher binding energy. Its initial-state part is the change in the depth of the shell's Kohn–Sham level without a hole, and its final-state part is the rest, which is negative where the hole is better screened. Satellites, multiplets and vibrations are left out.", "method": "Plane-wave PAW DFT in VASP 6.6.1, in r²SCAN, HSE06 and PBEsol, all on that one structure, with a cutoff of 450 eV, real-space projectors, Gaussian smearing of 0.05 eV, the Γ point, and the Coulomb kernel cut off across the vacuum. The PAW files are Ga_d, N_GW, W_sv_GW and F. Each energy is the difference of two self-consistent total energies, with and without the hole (ΔSCF). The hole is spherical and has no spin, and the rest of the core is frozen. The runs have no spin. The electron leaves the slab. Our own classical correction turns the thin slab, with a hole in every cell, into a thick solid with one hole. It treats the hole as a charge in a layered dielectric (after Komsa and Pasquarello, Phys. Rev. Lett. 110, 095505, 2013), whose permittivity is the slab's own answer to a field in r²SCAN. With a hole the bands' fillings are held, with few or no empty bands, so VASP's warnings of too few bands and of their order are expected. The energy is minimised until a step gains under 3 meV, or for at most 16 steps (twice, if those still gain over 30), in PBEsol from the ground state's orbitals, and then in each other functional from the last one's. That aims at the state which grows out of the ground state, though where the hole pulls an empty level down, electrons can drift into it. Charges are Bader's, from critic2, and count the hole's own. They're only a rough guide to a shift, since a hole makes its atom's basin swell, and the border between two atoms of one element moves easily. So a species' gain of Bader electrons overstates what the hole draws from the slab, most of all where its atom is bonded to the surface. A bond here is a distance within about 0.4 Å of the sum of two covalent radii.", "scale": "The calculation gives only differences, so each functional is made to match one measured line of each element, which no shift depends on: W 4f7/2 at 31.4 eV from the Fermi level in tungsten (as given by the X-Ray Data Booklet), with HSE06 made to match r²SCAN on a smaller cell of it; F 1s at 694.31 eV in HF gas (as given by Beach, 1985); Ga 2p3/2 at 1116.4 eV from the Fermi level in gallium (as given by the X-Ray Data Booklet), with HSE06 made to match r²SCAN on GaMe3 gas instead; N 1s at 405.52 eV in NH3 gas (as given by Jana and Herbert, 2023). ", "known_errors": "Our lab check was on OH, water and small molecules on oxides, half of them on TiO₂. r²SCAN missed 14 measured shifts between two lines of one element in one sample by 0.30 eV on average, or 11% of their mean size (HSE06 by 0.31 eV and PBEsol by 0.29 eV), and by 1.1 at most, and had the right sign in 14 of the 14 of 0.2 eV or more. It missed 4 distances between lines of unlike elements by 0.34 eV on average, or 0.16% (HSE06 by 0.26 eV and PBEsol by 0.53 eV), and by 0.5 at most. That met our own marks. It had no case like this one, with such a species on this sort of substrate, so these values' errors may be larger. A transition metal's own line in a compound is less sure: r²SCAN missed 6 measured shifts of Ti, Cr, Fe and Co between gases by 0.45 eV on average, or 18% (HSE06 by 0.30 eV). The scale of W and Ga is set in a metallic crystal, and carries over to other materials less well. On such scales r²SCAN's binding energies of gases were off from measurements by -0.1 to +0.1 eV for Sn, -1.2 to -0.3 eV for Ti, -1.1 to -0.3 eV for Cr, +0.3 to +0.4 eV for Fe and +0.2 to +0.9 eV for Co (at most 0.3%), and no other element was tested. A distance between such a line and another element's has that error too, and shifts between like compounds should be surer. On the molecules by which we chose the PAW files, r²SCAN's shifts differed on average from those of all-electron PySCF, whose whole core relaxes, by 0.07 eV for W (1%; 4 molecules; 0.03 eV in the final-state part alone), 0.03 eV for F (3%; 8 molecules; 0.01 eV in the final-state part alone), 0.04 eV for Ga (2%; 4 molecules; 0.29 eV in the final-state part alone) and 0.04 eV for N (1%; 8 molecules; 0.02 eV in the final-state part alone). In tests on a few insulators and semiconductors, a line moved by 0.03 eV on average and 0.16 at most with the holes twice as far apart, at the same coverage (21 holes, in PBEsol); by 0.03 eV on average and 0.10 at most with a thicker slab (9 holes, in PBEsol); by 0.01 eV on average and 0.08 at most with a finer k-mesh (15 holes, in PBEsol); by 0.03 eV on average and 0.13 at most with a cutoff of 600 eV and exact projectors (9 holes, in r²SCAN). Between our thin slabs of one compound, the distance of the substrate's own lines from each other varies by up to about 0.4 eV (0.7 in SrTiO₃). No shift of a surface species from a free molecule was checked against measurements, and such a one also has the error of the face's vacuum level. The lines are for this coverage, and include the field of the species in the other cells. In three PBEsol tests outside metals, a quarter of the coverage moved a line by 0.14 to 0.37 eV, or 14 to 27% of the species' change to the vacuum level. A line also depends on its structure: bonds 0.02 Å shorter moved one molecule's Hf 4f by 0.22 eV.", "doubts_on_the_structure": ["It counts as whole, but has 1 W–F bond stretched by over 18%, and so has gone part of the way to a reaction."], "substrate": {"about": "Its own lines are of a hole on one atom near the clean slab's middle, which is only 5 Å under its outermost atoms, moved by their initial-state shifts to the mean of that element's atoms there.", "binding_energy_eV": {"Ga 2p3/2": {"r²SCAN": 1121.56, "HSE06": 1121.52, "PBEsol": 1121.49}, "N 1s": {"r²SCAN": 401.79, "HSE06": 401.79, "PBEsol": 402.08}}, "electronic_permittivity_in_the_slab's_middle_in_r²SCAN": 5.9, "change_of_the_vacuum_level_from_the_clean_face's_in_r²SCAN_eV": 0.97}, "lines": [{"line": "W 4f7/2", "atom": "W1", "which_is": "W in WF6, bonded to 6 F, and to N of the surface", "atoms_like_it_with_itself": 1, "bond_lengths_ang": {"F": [1.84, 1.84, 1.86, 1.95, 2.07, 2.17], "surface N": [1.93]}, "height_over_the_clean_face's_outermost_heavy_atom_ang": 2.0, "doubt": "Its energy was slow to settle, probably as electrons drifted into a level that the hole pulls down. So every functional's value may include some or all of that transfer, and a measured line may be split, or lie higher. The functionals differ by over 1 eV, which is far more than usual.", "binding_energy_eV": {"r²SCAN": 41.33, "HSE06": 41.89, "PBEsol": 40.89}, "shifts": [{"from": "free WF6's W bonded to 6 F", "eV": {"r²SCAN": -4.54, "HSE06": -4.56, "PBEsol": -4.29}, "initial-state_part_in_r²SCAN_eV": -1.51, "final-state_part_in_r²SCAN_eV": -3.03}], "in_r²SCAN": {"bader_charge_without_and_with_the_hole_e": [3.21, 2.94], "species'_gain_of_bader_electrons_with_the_hole": 0.76, "correction_for_the_hole's_images_already_included_eV": 3.19}}, {"line": "F 1s", "atom": "F2", "which_is": "F in WF6, bonded to W, and to Ga of the surface", "atoms_like_it_with_itself": 1, "bond_lengths_ang": {"W": [2.17], "surface Ga": [1.92]}, "height_over_the_clean_face's_outermost_heavy_atom_ang": 1.7, "binding_energy_eV": {"r²SCAN": 690.03, "HSE06": 689.98, "PBEsol": 690.01}, "shifts": [{"from": "free WF6's F bonded to W", "eV": {"r²SCAN": -3.37, "HSE06": -3.48, "PBEsol": -3.33}, "initial-state_part_in_r²SCAN_eV": -1.73, "final-state_part_in_r²SCAN_eV": -1.64}], "in_r²SCAN": {"bader_charge_without_and_with_the_hole_e": [-0.71, -0.02], "species'_gain_of_bader_electrons_with_the_hole": 0.23, "correction_for_the_hole's_images_already_included_eV": 3.37}}, {"line": "F 1s", "atom": "F3", "which_is": "F in WF6, bonded to W, and to Ga of the surface", "atoms_like_it_with_itself": 1, "bond_lengths_ang": {"W": [2.07], "surface Ga": [1.98]}, "height_over_the_clean_face's_outermost_heavy_atom_ang": 1.5, "binding_energy_eV": {"r²SCAN": 690.52, "HSE06": 690.5, "PBEsol": 690.48}, "shifts": [{"from": "free WF6's F bonded to W", "eV": {"r²SCAN": -2.87, "HSE06": -2.95, "PBEsol": -2.86}, "initial-state_part_in_r²SCAN_eV": -1.23, "final-state_part_in_r²SCAN_eV": -1.64}], "in_r²SCAN": {"bader_charge_without_and_with_the_hole_e": [-0.72, -0.02], "species'_gain_of_bader_electrons_with_the_hole": 0.24, "correction_for_the_hole's_images_already_included_eV": 3.33}}, {"line": "F 1s", "atom": "F4", "which_is": "F in WF6, bonded to W", "atoms_like_it_with_itself": 2, "bond_lengths_ang": {"W": [1.95]}, "height_over_the_clean_face's_outermost_heavy_atom_ang": 1.8, "doubt": "Its energy was slow to settle, probably as electrons drifted into a level that the hole pulls down. So every functional's value may include some or all of that transfer, and a measured line may be split, or lie higher. ", "binding_energy_eV": {"r²SCAN": 689.78, "HSE06": 689.77, "PBEsol": 689.77}, "shifts": [{"from": "free WF6's F bonded to W", "eV": {"r²SCAN": -3.62, "HSE06": -3.69, "PBEsol": -3.57}, "initial-state_part_in_r²SCAN_eV": -1.86, "final-state_part_in_r²SCAN_eV": -1.76}], "in_r²SCAN": {"bader_charge_without_and_with_the_hole_e": [-0.68, -0.01], "species'_gain_of_bader_electrons_with_the_hole": 0.26, "correction_for_the_hole's_images_already_included_eV": 3.37}}, {"line": "F 1s", "atom": "F5", "which_is": "F in WF6, bonded to W", "atoms_like_it_with_itself": 2, "bond_lengths_ang": {"W": [1.84]}, "height_over_the_clean_face's_outermost_heavy_atom_ang": 2.4, "doubt": "Its energy was slow to settle, probably as electrons drifted into a level that the hole pulls down. So every functional's value may include some or all of that transfer, and a measured line may be split, or lie higher. ", "binding_energy_eV": {"r²SCAN": 690.24, "HSE06": 690.28, "PBEsol": 690.25}, "shifts": [{"from": "free WF6's F bonded to W", "eV": {"r²SCAN": -3.15, "HSE06": -3.17, "PBEsol": -3.09}, "initial-state_part_in_r²SCAN_eV": -1.25, "final-state_part_in_r²SCAN_eV": -1.9}], "in_r²SCAN": {"bader_charge_without_and_with_the_hole_e": [-0.57, 0.05], "species'_gain_of_bader_electrons_with_the_hole": 0.36, "range_of_the_like_atoms'_initial-state_shifts_from_this_one_eV": [0.0, 0.16], "correction_for_the_hole's_images_already_included_eV": 3.46}}, {"line": "Ga 2p3/2", "atom": "Ga6", "which_is": "surface Ga bonded to 3 N, and to F of the species", "atoms_like_it_with_itself": 1, "bond_lengths_ang": {"N": [1.83, 1.93, 1.93], "species F": [1.98]}, "height_over_the_clean_face's_outermost_heavy_atom_ang": -0.1, "binding_energy_eV": {"r²SCAN": 1122.08, "HSE06": 1122.09, "PBEsol": 1121.96}, "shifts": [{"from": "the substrate's own line", "eV": {"r²SCAN": 0.52, "HSE06": 0.58, "PBEsol": 0.47}, "initial-state_part_in_r²SCAN_eV": 0.22, "final-state_part_in_r²SCAN_eV": 0.3}], "in_r²SCAN": {"bader_charge_without_and_with_the_hole_e": [1.67, 2.0], "correction_for_the_hole's_images_already_included_eV": 3.1}}, {"line": "Ga 2p3/2", "atom": "Ga7", "which_is": "surface Ga bonded to 3 N, and to F of the species", "atoms_like_it_with_itself": 1, "bond_lengths_ang": {"N": [1.89, 1.89, 1.99], "species F": [1.92]}, "height_over_the_clean_face's_outermost_heavy_atom_ang": -0.1, "binding_energy_eV": {"r²SCAN": 1122.77, "HSE06": 1122.84, "PBEsol": 1122.58}, "shifts": [{"from": "the substrate's own line", "eV": {"r²SCAN": 1.21, "HSE06": 1.32, "PBEsol": 1.09}, "initial-state_part_in_r²SCAN_eV": 0.87, "final-state_part_in_r²SCAN_eV": 0.34}], "in_r²SCAN": {"bader_charge_without_and_with_the_hole_e": [1.73, 2.04], "correction_for_the_hole's_images_already_included_eV": 3.13}}, {"line": "N 1s", "atom": "N8", "which_is": "surface N bonded to 3 Ga, and to W of the species", "atoms_like_it_with_itself": 1, "bond_lengths_ang": {"Ga": [1.99, 2.02, 2.04], "species W": [1.93]}, "height_over_the_clean_face's_outermost_heavy_atom_ang": 0.1, "binding_energy_eV": {"r²SCAN": 402.64, "HSE06": 402.77, "PBEsol": 402.8}, "shifts": [{"from": "the substrate's own line", "eV": {"r²SCAN": 0.85, "HSE06": 0.98, "PBEsol": 0.72}, "initial-state_part_in_r²SCAN_eV": 0.64, "final-state_part_in_r²SCAN_eV": 0.21}], "in_r²SCAN": {"bader_charge_without_and_with_the_hole_e": [-1.5, -1.28], "correction_for_the_hole's_images_already_included_eV": 3.27}}], "agreement_of_the_functionals": {"shifts_whose_sign_they_agree_on": 8, "shifts_whose_sign_they_disagree_on": 0, "their_mean_span": "0.16 eV, or 6% of the shifts' mean size"}, "clean_face's_top_atoms'_binding_energies_in_r²SCAN_eV": ["N bonded to 3 Ga, 0.0 Å deep: 400.98", "Ga bonded to 3 N, 0.3 Å deep: 1122.21", "Ga bonded to 4 N, 0.8 Å deep: 1121.22", "N bonded to 4 Ga, 0.9 Å deep: 402.21"], "structure": {"about": "In Å, with z along the outward normal. The atoms with lines are numbered, and the rest of the species and the slab's nearest atoms follow.", "cell_ang": [[10.845, 0.0, 0.0], [-4.937, 9.095, 0.0], [0.0, 0.0, 23.0]], "atoms": ["W1 0.00 0.00 0.00", "F2 1.78 -1.20 -0.29", "F3 -0.72 1.89 -0.45", "F4 -0.48 -1.87 -0.21", "F5 1.36 1.18 0.39", "Ga6 -1.32 2.86 -2.07", "Ga7 1.24 -1.80 -2.04", "N8 0.23 -0.09 -1.91", "F -1.77 0.07 0.49", "F 0.38 -0.62 1.71", "N -2.20 4.46 -1.98", "N 0.13 -3.11 -2.85", "N 2.91 -1.61 -2.91", "N -2.35 1.44 -2.89", "N 0.43 2.94 -2.89", "Ga -1.53 -0.29 -2.89", "Ga 1.40 1.29 -2.85", "Ga -1.65 -3.15 -2.19", "N -2.55 -1.58 -2.05", "N 3.05 1.42 -2.02", "Ga -1.11 5.75 -2.80", "Ga -3.88 4.25 -2.78", "Ga 3.91 -0.16 -2.23", "Ga -2.68 2.04 -4.76", "Ga 0.10 3.54 -4.76", "Ga 2.58 -1.03 -4.76", "Ga -0.19 -2.54 -4.74", "Ga 1.45 4.41 -2.24", "Ga -4.13 1.37 -2.23", "N -1.11 -0.82 -4.72", "N 1.64 0.67 -4.71"]}, "run_times": ["the ground state of a slab in VASP, in PBEsol and then r²SCAN and then HSE06, with its answer to a field (103 atoms): 1,869 s on 16 vCPUs (Intel Xeon).", "a core hole of a slab in VASP, in PBEsol and then r²SCAN and then HSE06, 8 runs (103 atoms): 948 to 1,799 s each on 16 vCPUs (AMD EPYC, Intel Xeon)."]}